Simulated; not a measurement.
{"formula": "CsBO2", "space_group": "R-3c", "property": "Seebeck coefficient against doping and temperature", "of": {"carriers": "holes"}, "method": {"name": "Boltzmann equation at a constant relaxation time, on HSE06's bands with spin–orbit coupling, as our own script fitted them to its levels and r²SCAN's", "program": "The DFT code and BoltzTraP2 26.3.1", "known_error": "In our only tests with gaps over 1 eV in r²SCAN, on three oxides and TiCoSb, whose gaps reach 2.2 eV, it fell short of all 14 measured coefficients, typically by a third."}, "notes": ["BoltzTraP2 interpolated the bands from 55 k-points that symmetry leaves distinct, and misses further points near the edges by about 1 meV.", "Each mass is that of one parabolic band with as many holes and the same conductivity or Seebeck coefficient.", "The values without an axis are for grains of all orientations side by side.", "While one sign of carrier conducts, the coefficient depends on how the relaxation time changes with energy, and not on its length. The second set of values has scattering in proportion to the density of states, which in doped crystals missed measurements by more, nearly always falling short, and sometimes had the wrong sign.", "The highest power factor is sought among the dopings of 10¹⁷ to 10²¹ per cm³ that give the coefficient the carriers' own sign, and leave the Fermi level within 0.5 eV of the gap.", "Doping only moves the Fermi level in the static crystal's bands, which is crude at 10²¹ per cm³. Phonon drag and polarons are left out, and whether the crystal can be so doped or so heated isn't calculated.", "The remaining notes are on the crystal's structure and ground state.", "The gap in r²SCAN is typically 20 to 30% too narrow, by our tests."], "caution": "Some of these results are doubtful; see the notes after them.", "values": {"net_doping_per_cm3": [1e+18, 1e+19, 1e+20, 1e+21], "seebeck_coefficient_microvolt_per_K": {"300 K": [760, 562, 363, 164], "600 K": [784, 586, 387, 182], "900 K": [789, 590, 391, 185]}, "seebeck_coefficient_with_scattering_by_density_of_states_microvolt_per_K": {"300 K": [724, 526, 329, 149], "600 K": [789, 591, 392, 194], "900 K": [800, 601, 402, 199]}, "seebeck_coefficient_by_axis_microvolt_per_K": {"a": {"300 K": [763, 565, 367, 168], "600 K": [787, 588, 389, 185], "900 K": [790, 592, 393, 187]}, "c": {"300 K": [755, 556, 358, 158], "600 K": [780, 581, 382, 177], "900 K": [785, 587, 388, 182]}}, "conductivity_over_relaxation_time_1e18_per_ohm_m_s": {"300 K": [0.0023, 0.023, 0.23, 2.0], "600 K": [0.0014, 0.014, 0.13, 1.2], "900 K": [0.00097, 0.0097, 0.096, 0.87]}, "conductivity_over_relaxation_time_by_axis_1e18_per_ohm_m_s": {"a": {"300 K": [0.0021, 0.021, 0.21, 1.8], "600 K": [0.0013, 0.013, 0.13, 1.1], "900 K": [0.00091, 0.0091, 0.09, 0.82]}, "c": {"300 K": [0.0028, 0.028, 0.27, 2.3], "600 K": [0.0015, 0.015, 0.15, 1.4], "900 K": [0.0011, 0.011, 0.11, 0.96]}}, "fermi_level_below_the_valence_band_top_eV": {"300 K": [-0.18, -0.12, -0.06, 0.01], "600 K": [-0.41, -0.29, -0.17, -0.04], "900 K": [-0.64, -0.46, -0.28, -0.09]}, "conductivity_mass_in_electron_masses": {"300 K": [12, 12, 12, 14], "600 K": [21, 21, 21, 23], "900 K": [29, 29, 29, 32]}, "seebeck_mass_in_electron_masses": {"300 K": [7.9, 7.9, 7.8, 7.0], "600 K": [4.7, 4.7, 4.7, 4.1], "900 K": [3.3, 3.3, 3.2, 2.8]}, "highest_power_factor_over_relaxation_time_1e10_W_per_m_K2_s": {"300 K": 5.6, "600 K": 4.1, "900 K": 3.0}, "doping_at_that_power_factor_per_cm3": {"300 K": 7e+20, "600 K": 8e+20, "900 K": 8e+20}, "seebeck_coefficient_at_that_power_factor_microvolt_per_K": {"300 K": 195, "600 K": 203, "900 K": 203}, "gap_of_these_bands_eV": 5.5}, "structure": {"cell": {"a": 13.704, "c": 8.364}, "sites": [["Cs", "18e", 0.4407, 0, 0.25], ["B", "18e", 0.1056, 0, 0.25], ["O", "18e", 0.2017, 0, 0.25], ["O", "18e", 0.8992, 0, 0.25]], "relaxed_in": "r²SCAN", "starting_structure": "a measured one from the Crystallography Open Database"}, "ground_state": {"method": "r²SCAN", "program": "dft", "energy_above_hull_meV_per_atom": 0, "magnetic_order": "none"}, "notes_on_the_results": {"notes": ["The holes are so heavy that they may hop rather than move in bands, which the calculation assumes.", "The bands are r²SCAN's, corrected by a fit to HSE06's own levels at 34 k-points. Near the edges the fit misses a point that is left out of it by about 3 meV, on average.", "The bands have a gap of 5.50 eV, against a gap of 4.39 eV in r²SCAN with spin–orbit coupling.", "Within 0.3 eV of their top, the valence bands have maxima at the zone-boundary point k = (0, 1, 0.5) (one valley, shared by 2 bands), at Γ (one valley) and at Γ (one valley, 0.04 eV lower). Here k is in the reciprocal axes of the conventional cell. Valleys with a barrier of under 15 meV between them count as one."]}, "run_times": {"this_property": ["r²SCAN+SOC single point with band energies, 4 runs (24 atoms, 3×3×3 k-mesh): from 14 s (bands at 4 k-points) to 38 s (bands at 50 k-points) on 16 vCPUs (AMD EPYC), summing to 89 s.", "Gaussian-process model of a hybrid's correction to the bands, 3 runs: 1 to 2 s each on 4 vCPUs (Intel Xeon), summing to 4 s.", "HSE06+SOC single point with band energies, 2 runs (24 atoms, 2×2×2 k-mesh, light settings): 75 s (bands at 12 k-points) and 2.7 min (bands at 18 k-points) on 32 vCPUs (AMD EPYC).", "BoltzTraP2, band interpolation and Boltzmann transport (24 atoms, 13 bands, 55 irreducible k-points): 7 s on 4 vCPUs (Intel Xeon).", "BoltzTraP2, band interpolation and search for valleys (24 atoms, 13 bands, 55 irreducible k-points): 2 s on 4 vCPUs (Intel Xeon).", "Together these used 2.5 vCPU-hours."]}}